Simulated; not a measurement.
{"formula": "NbNi12Sn3", "space_group": "P4/mmm", "property": "optical response and colour of a metal", "method": {"name": "r²SCAN", "program": "dft", "known_error": "In our tests on 21 metals, its reflectance near 633 nm missed the measured one by 4 percentage points in the median, but by 19 to 28 in copper, TiN and AuAl₂, and in an earlier test by 38 in VN."}, "notes": ["The spectrum is that of independent particles, without local fields or spin–orbit coupling. The free electrons' damping isn't calculated, but taken as 0.1 eV. The transitions between bands are smeared by 0.1 eV, and their lifetimes, which would smooth peaks and dips, are left out.", "A reflectance is a flat surface's at normal incidence, and the colour is that of its mirror reflection in daylight. They and ε are means over polarisations. The film is free-standing and has that mean ε, and the sunlight is AM1.5G. The sphere is far smaller than the wavelength, and a value for a range is a mean over photon energy.", "The lowest plasmon is taken as the first energy at which ε₁ rises through zero with an ε₂ under 2, or under 5 if that zero is sharp. The strongest peak of energy loss can lie far higher. Over 8 eV ε₁ often grazes zero, so the plasmon can be many eV wide, and another zero could have counted. Its energy hasn't been tested against measurement."], "structure": {"cell": {"a": 3.681, "c": 14.659}, "sites": [["Nb", "1a", 0, 0, 0], ["Ni", "1c", 0.5, 0.5, 0], ["Ni", "1d", 0.5, 0.5, 0.5], ["Ni", "2h", 0.5, 0.5, 0.2466], ["Ni", "4i", 0, 0.5, 0.1197], ["Ni", "4i", 0, 0.5, 0.3738], ["Sn", "1b", 0, 0, 0.5], ["Sn", "2g", 0, 0, 0.2495]], "relaxed_in": "r²SCAN", "starting_structure": "a calculated one, made by putting other elements into a structure from the Materials Project or the Crystallography Open Database and relaxing it with the learned potential PET-OMat"}, "values": {"unscreened_plasma_energy_of_free_electrons_eV": 2.03, "least_unscreened_plasma_energy_over_polarisations_eV": 1.25, "polarisation_of_plasmon_and_onset": "across c", "lowest_plasmon_eV": 16.47, "interband_onset_eV": null, "reflectance_percent": {"450 nm": 55, "550 nm": 59, "633 nm": 65, "650 nm": 66}, "permittivity_at_633_nm": {"ε1": -9.7, "ε2": 23}, "interband_ε2": {"0.5 eV": 45, "0.75 eV": 68, "1 eV": 74, "1.25 eV": 59, "1.5 eV": 46, "2 eV": 22, "3 eV": 13, "5 eV": 8.0}, "plasmonic_quality_−ε1/ε2_at_633_nm": 0.42, "colour_CIELAB": {"L*": 82, "a*": 3, "b*": 5, "C*": 6}, "sunlight_absorbed_by_an_opaque_piece_percent": 36, "daylight_through_a_10_nm_film_percent": 22, "width_of_hyperbolic_range_eV": 0.0, "absorption_of_a_small_sphere_in_water_um2_per_um3": {"400 to 700 nm": 15, "700 to 1350 nm": 2.9}, "mean_interband_ε2_from_800_to_2500_nm": 62}, "ground_state": {"method": "r²SCAN", "program": "dft", "energy_above_hull_meV_per_atom": 0, "magnetic_order": "none"}, "notes_on_the_results": {"notes": ["The free electrons' plasma energy is 2.03 eV (2.3 across c and 1.3 along c). The plasmon is given for light polarised across c, where the crystal conducts best. That polarisation's ε₁ first rises through zero at 0.26 eV, but with an ε₂ of 50 that is too damped to count as a plasmon. The lowest zero that is sharp, or has little loss, is the plasmon at 16.47 eV.", "Up to 8 eV, the mean ε₂ of the transitions between bands has a local peak of 76 at 0.9 eV. For light polarised across c, the ε₂ of the transitions between bands is already over 1 at 0.3 eV, the lowest energy that is looked at, so no onset is given. A clear window, in which it stays under 1 just above the plasmon, is looked for only where the plasmon lies under 5 eV.", "At 633 nm, depending on the polarisation, it reflects 67% across c and 62% along c, a contrast of 5 points.", "The absorption of a small sphere of it in water has no strong, clear peak between 0.5 and 5 eV, but rises to 59 μm² per μm³ by 5 eV. The sphere's plasmon needs ε₁ near −3.5 and a small ε₂.", "From 5.05 eV to 5.13 eV, ε₁ is negative for one polarisation and positive for another. But to count as hyperbolic it has to be larger in size than ε₂ in both, and no such range is 0.05 eV wide. Within that stretch it comes nearest at 5.08 eV, where ε is −0.36 + 7.9i across c and 0.13 + 9.0i along c."]}, "run_times": {"this_property": ["r²SCAN single point with independent-particle optics (16 atoms, 288 k-points, 268 bands, k·p interpolation between the k-points): 7.0 min on 4 vCPUs (Intel Xeon)."]}}